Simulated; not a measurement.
{"formula": "Cd4BeS5", "space_group": "I-4", "property": "point defect", "of": {"defect": "interstitial Cd"}, "method": {"name": "DD-RSH-CAM supercell at one k-point, with the atoms held where r²SCAN left them after a search in PBEsol, and corrected for its size", "program": "VASP 6.6.1, with our DFT code for the band gap and the permittivities, and pydefect 0.10.1 for the correction"}, "notes": ["Charges from +2 to 0 were calculated, in a supercell of 50 atoms whose images lie 10.6 Å apart. There, at one mean-value k-point, away from Γ, VASP relaxed seven defect structures with PBEsol, and then, with r²SCAN, the best at each charge that the defect held. A relaxation stops, often at its first step in the second functional, once it is predicted to gain under 4 meV more in the first or 8 meV in the second, and that gain is counted. One that runs out of steps may have up to 50 meV left. The size correction (after Kumagai and Oba) uses a static permittivity of 9.1.", "VASP then ran DD-RSH-CAM on four of the defect's structures and on the perfect cell, with the atoms held. Those are the states that were stable in r²SCAN or might become so, and the hybrid hasn't tested any other charge. The valence-band top is the perfect cell's highest level, moved by r²SCAN's step from its k-point to the true top, and the gap of 3.1 eV is DD-RSH-CAM's by our DFT code. DD-RSH-CAM's share of exact exchange falls from 100% at short range to 18% at long range, which is the inverse of the crystal's electronic permittivity, and is half way between at 0.4 Å.", "Each charge's spin was chosen at a k-point that splits degenerate levels, and in PBEsol unless another came close there, so a higher one may be the true one. Only its likeliest places were calculated, so a lower one may have been missed. Only the nearest neighbours are listed, so longer bonds may be left out.", "The remaining notes are on the crystal's structure and ground state.", "The gap in r²SCAN is typically 20 to 30% too narrow, by our tests."], "caution": "Some of these results are doubtful; see the notes after them.", "structure": {"cell": {"a": 8.922, "c": 5.691}, "sites": [["Cd", "8g", 0.1045, 0.2902, 0.4999], ["Be", "2a", 0, 0, 0], ["S", "2c", 0, 0.5, 0.25], ["S", "8g", 0.0837, 0.8217, 0.786]], "relaxed_in": "r²SCAN", "starting_structure": "a calculated one, made by putting other elements into a structure from the Materials Project or the Crystallography Open Database and relaxing it with the learned potential PET-OMat"}, "values": {"host_band_gap_eV": 3.14, "stable_charges": [2, 1, 0], "further_charges_may_be_stable": true, "transition_levels": [{"charges": "+2/+1", "above_valence_band_eV": 2.64, "below_conduction_band_eV": 0.5}, {"charges": "+1/0", "above_valence_band_eV": 2.79, "below_conduction_band_eV": 0.35}]}, "ground_state": {"method": "r²SCAN", "program": "our DFT code", "energy_above_hull_meV_per_atom": 25, "magnetic_order": "none"}, "notes_on_the_results": {"notes": ["As the Fermi level rises through the gap, the defect's charge goes from +2 to +1, then 0. (+2/+1) lies 2.64 eV above the valence-band top and 0.50 eV below the conduction-band bottom. (+1/0) lies 2.79 eV above the valence-band top and 0.35 eV below the conduction-band bottom. No negative state was found to be stable in the gap.", "Counting from the valence-band top, the study from r²SCAN's energies, in HSE06's gap of 2.6 eV, has (+2/+1) at 1.90 eV; (+1/0) unsettled at 2.53 eV. That puts (+2/+1) 0.70 eV below HSE06's conduction-band bottom. That study's energy at a charge of +1 isn't plain r²SCAN's, whose self-interaction tends to spread a carrier. The trapped electron's energy is taken from its orbital, as calculated in the same structure without that carrier. Not all of that study's levels are settled.", "At a charge of +2, it has 6 S at 2.70 to 2.88 Å and 4 Cd at 2.91 Å. At a charge of +1, with one unpaired electron and 38% of the atoms' spin on one Cd, it has 4 Cd at 2.81 Å and 6 S at 2.82 to 3.00 Å. At a charge of 0, it has 4 Cd at 2.74 Å and 6 S at 2.91 to 3.09 Å.", "With self-interaction taken out, the study in r²SCAN traps an electron 0.70 eV from the conduction-band bottom, at a charge of +1. Methods can differ by half an eV or more on such a carrier, even on one structure.", "No run was made at a negative charge, since the search stops where PBEsol shows no level of the defect's own for more electrons, so such a state isn't ruled out.", "The charge +1 is stable by only 0.07 eV, which is within this method's error, so it may not be stable at all."], "on_the_method": {"known_error": "This sort of defect wasn't checked systematically, but donors' levels deeper than 0.1 eV were 0.4 eV from measured ones on average, and anion vacancies' 0.2 eV."}}, "run_times": {"this_property": ["Our DFT code, r²SCAN DFPT permittivity and Born charges with their ground state (10 atoms, 81 k-points, further k-points of its own for the field's response): 29 s on 16 vCPUs (AMD EPYC).", "Our DFT code, RPA@r²SCAN dielectric matrix at one q-point with its ground state (10 atoms, 3 k-points, 945 empty bands, 150 eV screening cutoff): 23 s on 16 vCPUs (AMD EPYC).", "Our DFT code, DD-RSH-CAM single point (10 atoms, 45 k-points): 37 s on 16 vCPUs (AMD EPYC).", "Our DFT code, r²SCAN single point (10 atoms, 45 k-points): 7 s on 4 vCPUs (Intel Xeon 6975P-C).", "Our DFT code, HSE06 single point (10 atoms, 45 k-points): 35 s on 16 vCPUs (AMD EPYC).", "Our DFT code, r²SCAN single point with band energies (10 atoms, 5×5×5 k-mesh, bands at 4 k-points): 13 s on 4 vCPUs (AMD EPYC).", "Our DFT code, r²SCAN DFPT Γ-point phonons, permittivity and Born charges with their ground state (10 atoms, 81 k-points, further k-points of its own for the field's response): 49 s on 16 vCPUs (AMD EPYC).", "pydefect, finite-size charge corrections, 14 runs: 2 to 5 s each on 4 vCPUs (AMD EPYC), summing to 40 s.", "Its runs, timed or not, include those on the perfect crystal, and the semilocal search for the defect's structures."]}}